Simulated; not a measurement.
{"material": "Zr₅Pb₃ on ZnSe(001)", "family": "metallic compounds on III–V and II–VI semiconductors", "design": {"semiconductor": "ZnSe", "face": "(001)", "contact": "Zr5Pb3"}, "name": "Zr₅Pb₃ on ZnSe(001)", "semiconductor": "ZnSe", "semiconductor_face": "(001)", "contact": "Zr5Pb3", "contact_structure": "relaxed from COD 1522609", "contact_space_group": "P6_3/mcm", "spin": "none, so any magnetic order is left out", "terminating_element": null, "segregated_element": null, "method": "Periodic cells of alternating semiconductor and contact, each with two interfaces and its own orientation of the contact, which takes the strain. The learned potential PET-MAD chose each cell's endings and arrangement. Our DFT code then relaxed all but the semiconductor's middle in r²SCAN (PAW, 480 eV). A barrier joins r²SCAN's Fermi level to the bulk's HSE06 band edges through the electrostatic potential in that middle, with spin–orbit coupling in the valence edge. It and the interface energy are means of the cell's two interfaces. The interface energy is against the bulk semiconductor and the strained contact, whose strain energy is the learned potential's, at the chemical potentials given, which are in the middle of any range that is left free, and against the pure element for any added atoms. That with no reservoir has each cell at the potentials that favour it least, of those that the two crystals allow. A relaxation has settled once its forces are under 0.12 eV/Å and the next step promises under 0.03 eV, or once they are under 0.35 eV/Å and two steps have gained under 0.03 eV.", "check_against_measurements": {"summary": "This method failed its comparison with measurements on such contacts. Against 47 published barriers of cleanly laid contacts on III–V crystals, nearly all pure metals and two on an antimony-covered face, it was 0.30 eV off (root mean square), and 0.19 eV too low on average. The difference between two contacts on one crystal was 0.22 eV off, which is worse than the 0.17 eV of predicting none, though the difference between two semiconductors under one metal did beat that. These compounds, the ordered alloys and interface energies are unchecked. So these values are this method's, and aren't known to be a real contact's.", "properties": {}}, "notes": ["every interface is clean and at 0 K; the search lets the outer 3 to 4 Å of each crystal mix, which for a reactive metal can take up most or all of the contact, as that may be only 11 Å thick", "the search is short and can miss the lowest arrangement, and the barriers have no image lowering or band bending", "the k-mesh is shifted to leave out the zone's centre, so states at a band's very edge aren't sampled; a negative barrier means that the Fermi level lies in the band, and its size is rough", "VASP supplied the band edges' small steps from the k-mesh to the true extrema, and the spin–orbit shift", "the comparison with measurements above has no II–VI crystal; in a separate one, electron barriers on ZnS, ZnTe and CdTe were nearly 0.4 eV too low"], "caution": "Some of these results are doubtful; see the notes after them.", "electron_barrier_eV": 0.7, "hole_barrier_eV": 1.59, "hse06_band_gap_eV": 2.29, "interface_energy_J_per_m2": -0.21, "interface_energy_with_no_reservoir_J_per_m2": 0.36, "values_are": "means over the cells", "cells_without_a_result": 0, "barrier_standard_error_eV": 0.14, "barrier_standard_error_is": "from the 0.14 eV by which such a contact's cells usually scatter", "chemical_potentials_against_the_elements_eV": {"Zn": -0.85, "Se": -0.85, "Zr": -0.31, "Pb": -0.51}, "cells": [{"contact_face": "(10-10)", "contact_strains_percent": [-1.4, -3.4], "area_angstrom2": 96.3, "formula": "Pb20Se54Zn48Zr39", "electron_barrier_eV": 0.7, "hole_barrier_eV": 1.59, "interface_energy_J_per_m2": -0.21, "rough_electron_barriers_at_the_semiconductors_upper_and_lower_faces_from_the_field_in_its_middle_eV": [0.79, 0.62], "k_mesh": [6, 2, 1], "largest_force_eV_per_angstrom": 0.069, "relaxation_settled": true, "thickest_mixed_layer_angstrom": 0.2, "contact_atoms": 59, "contact_atoms_over_3.6_angstrom_from_the_semiconductors": 39, "structure_from_the_learned_potential": {"lattice_angstrom": [[4.007, 4.007, 0.0], [-12.022, 12.022, 0.0], [3.859, -4.213, 37.855]], "species": ["Zr", "Zr", "Zr", "Zr", "Pb", "Pb", "Pb", "Pb", "Pb", "Pb", "Pb", "Pb", "Zr", "Zr", "Zr", "Zr", "Zr", "Zr", "Zr", "Zr", "Se", "Se", "Se", "Zr", "Zn", "Se", "Se", "Se", "Zn", "Zn", "Zn", "Zn", "Zn", "Se", "Se", "Se", "Se", "Se", "Se", "Zn", "Zn", "Zn", "Zn", "Zn", "Zn", "Se", "Se", "Se", "Se", "Se", "Se", "Zn", "Zn", "Zn", "Zn", "Zn", "Zn", "Se", "Se", "Se", "Se", "Se", "Se", "Zn", "Zn", "Zn", "Zn", "Zn", "Zn", "Se", "Se", "Se", "Se", "Se", "Se", "Zn", "Zn", "Zn", "Zn", "Zn", "Zn", "Se", "Se", "Se", "Se", "Se", "Se", "Zn", "Zn", "Zn", "Zn", "Zn", "Zn", "Se", "Se", "Se", "Se", "Se", "Se", "Zn", "Zn", "Zn", "Zn", "Zn", "Zn", "Se", "Se", "Se", "Se", "Se", "Se", "Zn", "Zn", "Zn", "Zn", "Zn", "Zn", "Se", "Se", "Se", "Zr", "Se", "Zr", "Se", "Se", "Zr", "Zr", "Zr", "Zr", "Zr", "Zr", "Zr", "Zr", "Pb", "Pb", "Pb", "Pb", "Pb", "Pb", "Pb", "Pb", "Zr", "Zr", "Zr", "Zr", "Zr", "Zr", "Zr", "Zr", "Zr", "Zr", "Pb", "Pb", "Pb", "Pb", "Zr", "Zr", "Zr", "Zr", "Zr", "Zr"], "cartesian_positions_angstrom": [[-7.921, 14.115, -16.379], [-1.898, 8.084, -16.335], [-9.938, 12.113, -16.363], [-3.894, 6.064, -16.325], [-4.723, 8.98, -15.925], [-9.007, 9.276, -15.935], [1.196, 2.939, -15.878], [-3.087, 3.135, -15.86], [-7.656, 11.934, -14.326], [-1.731, 5.881, -14.23], [-0.154, 0.228, -14.232], [-6.04, 6.275, -14.184], [-4.824, 11.195, -13.761], [-6.789, 9.148, -13.758], [-0.993, 3.018, -13.678], [1.017, 4.956, -13.497], [-9.665, 13.798, -13.281], [-10.092, 10.393, -13.254], [-3.68, 7.914, -13.21], [-4.094, 4.23, -13.121], [-5.02, 9.546, -11.637], [0.591, 2.767, -11.569], [-8.459, 9.052, -11.587], [-6.906, 11.475, -11.402], [-1.8, 4.553, -11.236], [0.29, 6.222, -11.23], [-7.85, 14.09, -11.19], [-3.962, 6.106, -11.154], [-10.115, 12.292, -11.01], [-1.902, 7.688, -10.997], [1.822, 5.983, -9.303], [-5.589, 6.149, -9.289], [-6.374, 13.934, -9.135], [-1.882, 4.179, -8.578], [-6.115, 11.712, -8.573], [2.065, 3.816, -8.548], [-10.052, 12.139, -8.511], [-6.064, 8.26, -8.529], [-1.981, 7.975, -8.506], [-3.908, 4.028, -7.132], [0.113, 4.027, -7.107], [-3.971, 11.947, -7.11], [-4.1, 8.04, -7.097], [3.902, 4.065, -7.032], [-8.03, 11.974, -7.049], [-8.051, 9.966, -5.683], [-8.004, 14.012, -5.687], [-3.999, 6.02, -5.697], [-4.009, 10.006, -5.656], [0.004, 2.043, -5.656], [0.018, 6.04, -5.697], [-2.004, 10.018, -4.25], [-6.011, 10.018, -4.25], [2.004, 6.011, -4.25], [-2.004, 6.011, -4.25], [-6.011, 14.025, -4.25], [2.004, 2.004, -4.25], [-6.011, 8.014, -2.834], [-6.011, 12.022, -2.834], [-2.004, 4.007, -2.834], [-2.004, 8.014, -2.834], [-10.018, 12.022, -2.834], [2.004, 4.007, -2.834], [0.0, 8.014, -1.417], [-4.007, 8.014, -1.417], [4.007, 4.007, -1.417], [0.0, 4.007, -1.417], [-4.007, 12.022, -1.417], [-8.014, 12.022, -1.417], [-4.007, 6.011, 0.0], [-4.007, 10.018, 0.0], [0.0, 2.004, 0.0], [0.0, 6.011, 0.0], [-8.014, 10.018, 0.0], [-8.014, 14.025, 0.0], [2.004, 6.011, 1.417], [-2.004, 6.011, 1.417], [-6.011, 14.025, 1.417], [2.004, 2.004, 1.417], [-2.004, 10.018, 1.417], [-6.011, 10.018, 1.417], [-2.004, 4.007, 2.834], [-2.004, 8.014, 2.834], [-10.018, 12.022, 2.834], [2.004, 4.007, 2.834], [-6.011, 8.014, 2.834], [-6.011, 12.022, 2.834], [4.007, 4.007, 4.25], [0.0, 4.007, 4.25], [-4.007, 12.022, 4.25], [-8.014, 12.022, 4.25], [0.0, 8.014, 4.25], [-4.007, 8.014, 4.25], [0.085, 1.994, 5.648], [0.018, 6.016, 5.704], [-8.018, 10.022, 5.666], [-7.968, 14.042, 5.667], [-4.126, 5.993, 5.689], [-4.036, 10.012, 5.692], [-2.087, 6.043, 6.99], [2.134, 5.976, 7.048], [-6.043, 10.044, 7.087], [-9.984, 10.247, 7.114], [-9.945, 13.903, 7.112], [-2.103, 9.952, 7.19], [-1.907, 4.035, 8.392], [-6.098, 12.13, 8.398], [2.192, 3.924, 8.486], [-6.053, 8.008, 8.533], [-2.325, 7.904, 8.604], [-10.085, 12.094, 8.687], [-0.094, 7.437, 9.28], [0.181, 4.991, 9.342], [-4.179, 12.168, 9.724], [-8.011, 12.202, 9.874], [2.053, 3.649, 10.967], [-5.843, 7.879, 11.008], [-3.993, 10.075, 11.263], [-0.076, 1.929, 11.277], [-7.688, 10.161, 11.309], [-3.084, 7.448, 11.477], [-7.376, 14.278, 11.542], [1.336, 6.576, 11.558], [-4.556, 4.781, 11.628], [-1.302, 5.296, 11.737], [3.63, 4.104, 13.288], [-5.83, 9.655, 13.282], [0.245, 3.71, 13.32], [-2.215, 10.187, 13.327], [-9.193, 10.795, 13.475], [-7.16, 12.828, 13.752], [-1.003, 6.981, 13.889], [-3.0, 4.954, 13.918], [-9.945, 13.62, 14.274], [-4.305, 12.084, 14.278], [-3.843, 7.77, 14.377], [1.803, 6.117, 14.459], [-7.204, 14.982, 15.915], [-7.038, 10.727, 15.915], [-0.867, 4.756, 16.044], [-1.19, 9.09, 16.042], [1.973, 3.83, 16.438], [-4.105, 9.942, 16.421], [-6.098, 7.92, 16.415], [-0.023, 1.839, 16.462], [-2.786, 6.679, 17.133], [-8.864, 12.638, 17.149], [-5.357, 13.092, 17.146], [0.708, 7.171, 17.191], [-1.45, 9.306, 18.982], [-7.385, 15.19, 18.959], [-3.691, 11.523, 18.961], [2.353, 5.474, 18.981], [-4.462, 8.296, 18.95], [1.571, 2.242, 18.993], [-6.767, 10.571, 18.953], [-0.654, 4.48, 18.989], [-5.326, 13.115, 20.784], [0.759, 7.133, 20.826], [-8.878, 12.601, 20.808], [-2.765, 6.67, 20.751]]}, "structure_relaxed_in_r2scan": {"lattice_angstrom": [[4.007, 4.007, 0.0], [-12.022, 12.022, 0.0], [3.871, -4.248, 37.847]], "species": ["Zr", "Zr", "Zr", "Zr", "Pb", "Pb", "Pb", "Pb", "Pb", "Pb", "Pb", "Pb", "Zr", "Zr", "Zr", "Zr", "Zr", "Zr", "Zr", "Zr", "Se", "Se", "Se", "Zr", "Zn", "Se", "Se", "Se", "Zn", "Zn", "Zn", "Zn", "Zn", "Se", "Se", "Se", "Se", "Se", "Se", "Zn", "Zn", "Zn", "Zn", "Zn", "Zn", "Se", "Se", "Se", "Se", "Se", "Se", "Zn", "Zn", "Zn", "Zn", "Zn", "Zn", "Se", "Se", "Se", "Se", "Se", "Se", "Zn", "Zn", "Zn", "Zn", "Zn", "Zn", "Se", "Se", "Se", "Se", "Se", "Se", "Zn", "Zn", "Zn", "Zn", "Zn", "Zn", "Se", "Se", "Se", "Se", "Se", "Se", "Zn", "Zn", "Zn", "Zn", "Zn", "Zn", "Se", "Se", "Se", "Se", "Se", "Se", "Zn", "Zn", "Zn", "Zn", "Zn", "Zn", "Se", "Se", "Se", "Se", "Se", "Se", "Zn", "Zn", "Zn", "Zn", "Zn", "Zn", "Se", "Se", "Se", "Zr", "Se", "Zr", "Se", "Se", "Zr", "Zr", "Zr", "Zr", "Zr", "Zr", "Zr", "Zr", "Pb", "Pb", "Pb", "Pb", "Pb", "Pb", "Pb", "Pb", "Zr", "Zr", "Zr", "Zr", "Zr", "Zr", "Zr", "Zr", "Zr", "Zr", "Pb", "Pb", "Pb", "Pb", "Zr", "Zr", "Zr", "Zr", "Zr", "Zr"], "cartesian_positions_angstrom": [[-7.955, 14.127, -16.363], [-1.911, 8.109, -16.37], [-9.972, 12.119, -16.372], [-3.907, 6.091, -16.35], [-4.731, 8.978, -15.94], [-9.055, 9.294, -15.941], [1.168, 2.932, -15.869], [-3.105, 3.185, -15.839], [-7.689, 11.93, -14.37], [-1.726, 5.918, -14.287], [-0.169, 0.228, -14.242], [-6.058, 6.263, -14.231], [-4.859, 11.193, -13.77], [-6.836, 9.142, -13.782], [-0.999, 3.016, -13.62], [1.002, 4.955, -13.472], [-9.693, 13.805, -13.246], [-10.069, 10.379, -13.24], [-3.726, 7.927, -13.167], [-4.058, 4.222, -13.089], [-5.069, 9.552, -11.622], [0.564, 2.705, -11.481], [-8.443, 9.049, -11.554], [-6.979, 11.487, -11.418], [-1.73, 4.564, -11.27], [0.254, 6.223, -11.198], [-7.865, 14.115, -11.158], [-3.908, 6.096, -11.123], [-10.102, 12.258, -11.009], [-1.912, 7.79, -11.007], [1.821, 5.964, -9.312], [-5.546, 6.152, -9.293], [-6.393, 13.941, -9.121], [-1.886, 4.165, -8.571], [-6.119, 11.713, -8.573], [2.066, 3.806, -8.512], [-10.047, 12.15, -8.492], [-6.057, 8.256, -8.517], [-1.986, 7.983, -8.5], [-3.905, 4.023, -7.13], [0.099, 4.019, -7.108], [-3.986, 11.95, -7.128], [-4.093, 8.048, -7.095], [3.909, 4.06, -7.021], [-8.024, 11.966, -7.045], [-8.047, 9.959, -5.672], [-8.005, 14.009, -5.67], [-3.998, 6.022, -5.688], [-4.011, 10.013, -5.651], [0.005, 2.041, -5.64], [0.016, 6.036, -5.684], [-2.004, 10.018, -4.25], [-6.011, 10.018, -4.25], [2.004, 6.011, -4.25], [-2.004, 6.011, -4.25], [-6.011, 14.025, -4.25], [2.004, 2.004, -4.25], [-6.011, 8.014, -2.834], [-6.011, 12.022, -2.834], [-2.004, 4.007, -2.834], [-2.004, 8.014, -2.834], [-10.018, 12.022, -2.834], [2.004, 4.007, -2.834], [0.0, 8.014, -1.417], [-4.007, 8.014, -1.417], [4.007, 4.007, -1.417], [0.0, 4.007, -1.417], [-4.007, 12.022, -1.417], [-8.014, 12.022, -1.417], [-4.007, 6.011, 0.0], [-4.007, 10.018, 0.0], [0.0, 2.004, 0.0], [0.0, 6.011, 0.0], [-8.014, 10.018, 0.0], [-8.014, 14.025, 0.0], [2.004, 6.011, 1.417], [-2.004, 6.011, 1.417], [-6.011, 14.025, 1.417], [2.004, 2.004, 1.417], [-2.004, 10.018, 1.417], [-6.011, 10.018, 1.417], [-2.004, 4.007, 2.834], [-2.004, 8.014, 2.834], [-10.018, 12.022, 2.834], [2.004, 4.007, 2.834], [-6.011, 8.014, 2.834], [-6.011, 12.022, 2.834], [4.007, 4.007, 4.25], [0.0, 4.007, 4.25], [-4.007, 12.022, 4.25], [-8.014, 12.022, 4.25], [0.0, 8.014, 4.25], [-4.007, 8.014, 4.25], [0.074, 1.996, 5.631], [0.028, 6.019, 5.693], [-8.006, 10.024, 5.657], [-7.974, 14.04, 5.651], [-4.121, 5.998, 5.675], [-4.024, 10.013, 5.68], [-2.084, 6.038, 6.994], [2.144, 5.978, 7.07], [-6.026, 10.051, 7.079], [-9.983, 10.251, 7.094], [-9.963, 13.912, 7.101], [-2.094, 9.945, 7.2], [-1.896, 4.034, 8.406], [-6.094, 12.138, 8.38], [2.208, 3.916, 8.456], [-6.051, 8.022, 8.527], [-2.322, 7.912, 8.58], [-10.085, 12.091, 8.649], [-0.103, 7.448, 9.294], [0.202, 4.994, 9.348], [-4.183, 12.222, 9.723], [-8.024, 12.274, 9.851], [2.026, 3.676, 10.94], [-5.844, 7.885, 10.981], [-3.984, 10.062, 11.216], [-0.074, 1.911, 11.209], [-7.685, 10.215, 11.306], [-3.076, 7.425, 11.541], [-7.413, 14.272, 11.439], [1.334, 6.564, 11.576], [-4.498, 4.798, 11.564], [-1.29, 5.321, 11.731], [3.635, 4.084, 13.224], [-5.816, 9.618, 13.256], [0.25, 3.7, 13.272], [-2.18, 10.16, 13.257], [-9.18, 10.767, 13.516], [-7.149, 12.794, 13.63], [-1.012, 6.961, 13.916], [-2.986, 4.914, 13.914], [-9.926, 13.605, 14.268], [-4.296, 12.054, 14.288], [-3.843, 7.744, 14.443], [1.807, 6.09, 14.475], [-7.215, 14.963, 15.894], [-7.014, 10.721, 15.884], [-0.837, 4.724, 16.041], [-1.218, 9.109, 16.024], [1.987, 3.804, 16.433], [-4.12, 9.933, 16.432], [-6.124, 7.92, 16.449], [0.002, 1.807, 16.436], [-2.752, 6.636, 17.195], [-8.855, 12.608, 17.094], [-5.357, 13.086, 17.101], [0.687, 7.203, 17.21], [-1.489, 9.309, 18.963], [-7.381, 15.183, 18.957], [-3.729, 11.518, 18.974], [2.368, 5.457, 18.946], [-4.482, 8.28, 18.952], [1.598, 2.209, 18.97], [-6.794, 10.552, 18.928], [-0.599, 4.427, 18.976], [-5.369, 13.107, 20.797], [0.734, 7.139, 20.771], [-8.846, 12.578, 20.794], [-2.759, 6.619, 20.712]]}}], "notes_on_the_results": {"notes": ["in cell 1 the two interfaces together are rich in the semiconductor's anions, as the search could choose among a face's endings and add atoms; a real contact with fewer to draw on could have another barrier", "a negative interface energy may mean that the two crystals gain by reacting, or may come from where a free chemical potential was put in its range. The barrier is that of the arrangements found, and another search could give a different one", "the search could add or remove atoms at the chemical potentials given, as if from a reservoir, and the interface energy includes what that gained; had the two crystals been their only source, with pure elements left over, the same cells would give 0.36 J/m², or less if those elements reacted in turn", "the calculated gap is 0.2 to 0.4 eV narrower than the measured one"]}, "run_times": ["structure search with the learned potential PET-MAD (161 atoms): 972 s on 16 vCPUs (AMD EPYC).", "r²SCAN relaxation in our DFT code (161 atoms): 867 s on 16 vCPUs (Intel Xeon).", "r²SCAN single point in our DFT code (161 atoms): 505 s on 60 vCPUs (AMD EPYC)."]}